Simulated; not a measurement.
{"property": "XPS core-level shifts at a defect", "host": "bulk hexagonal BN", "formula": "BN", "space_group": "P6_3/mmc", "defect": "B on a site of N next to O on a site of N", "symbol": "B_N–O_N(-1)", "charge": -1, "series": ["Core-level shifts of O in bulk hexagonal BN", "Core-level shifts of the host's atoms around a guest on a site of N next to B on a site of N in bulk hexagonal BN"], "method": "Every value is calculated by DFT, and not measured, in the plane-wave PAW program VASP 6.6.1. The cell has 168 sites, on the measured lattice (Wyckoff, Crystal Structures, volume 1, 1963), with one mean-value k-point, a cutoff of 410 eV and the PAW files B_GW, N and O. The start is the lowest state of this charge in an earlier search of many sites, shapes and spins, in r²SCAN and HSE06. Its relaxation is in the meta-GGA r²SCAN, as a closed shell. That state's bonds, charges and core levels are used to choose at most three atoms, within 5.5 Å of the defect. On that structure, r²SCAN, the screened hybrid HSE06 and the GGA PBEsol give each one's binding energy as the difference of two total energies (ΔSCF), without and with a whole core hole. Its electron leaves the cell, the valence electrons relax, and the atoms and the other core electrons are held. The hole has no spin, and there is no spin–orbit coupling. Such an energy holds a constant of the PAW file, so only its shift is given, from a reference in the same supercell. Our own code aligns each cell with the perfect one by its far atoms' core levels, and takes out the potential of a charged defect's images, as Kumagai and Oba's point charges (Phys. Rev. B 89, 195205) in the crystal's calculated static permittivity. Bader charges are from critic2, with the smooth valence density summed in the whole density's basins, so they can differ from all-electron ones. The warm-ups start from neutral atoms' density, which in a charged cell draws a harmless warning from VASP's mixer (BRMIX).", "definitions": "A positive shift is to a higher binding energy. It's that between two peaks of one sample, with one Fermi level, in the limit of few defects. A defect that moves the Fermi level also moves all the peaks together, which isn't counted. A charged defect's own potential is counted, with no screening by free carriers or by a nearby defect of the other sign. The initial-state part is from the Kohn–Sham core level in the ground state, and the screening part is the rest, which is negative where the electrons screen the hole better than at the reference. The final state is the one that an SCF with a closed shell reached, and there are no satellites, widths or intensities. Few atoms lie beside a dilute defect, so a shift doesn't show that its peak could be seen. A small v is a vacancy.", "lab_check": "This method missed its lab check, whose mark was a mean miss of 25%. On 36 shifts of a host's atom with one or two known bonds changed, r²SCAN's mean miss was 0.63 eV, or 56% of the measured shifts' mean size (59% in HSE06 and 52% in PBEsol). Of the 34 that were measured at 0.3 eV or more, it gave 33 the right sign and 1 almost no shift, but it gave the smaller shift of Si–H in silicon the wrong sign. All are lines of O, C, Si, Ge or As, so no metal's line was checked, and none was measured at a lone defect in a bulk crystal. They are of the same bond at a surface, at an interface or in a film, where its strain, screening and charge differ. Our shift was too large in 13 of the 14 where our defect was charged (mostly O–H), and too small in 15 of the 22 where it was neutral. On 6 shifts between two forms of a guest, mostly in heavily doped or implanted samples, r²SCAN's mean miss was 2.55 eV (89%), with every sign right. Most of that miss is from two shifts in SiO₂ between forms of opposite charge, which it made about 2.5 times too large.", "known_error": "In our tests in r²SCAN, a cell about twice as large moved 35 shifts at 16 charged defects by a mean 0.02 eV (1.5% of their mean size) and at most 0.08, and 12 shifts at 6 neutral ones by a mean 0.04 eV (6%) and at most 0.15, at a deep defect in silicon. A cutoff of 600 eV with harder PAW files for the light elements moved 20 shifts by a mean 0.01 eV (0.7%). Like atoms' core levels in the perfect cells differ by up to 0.04 eV, and mostly by under 0.01, so a shift of under 0.1 eV means little. Searching 61 defects again, with three times the random moves, found a lower state at 7 of their 183 stable charges (4%).", "notes": ["In our test on one pair of gas molecules, the frozen core of this PAW file for B made the B 1s shift 7% larger than all-electron ΔSCF's in PySCF."], "lines": [{"line": "O 1s", "atom": "O1", "which": "the defect's own O", "neighbours_in_r²SCAN": "3 B at 1.44 to 1.59 Å", "Bader_charge_in_r²SCAN_e": -1.63, "against": "the line of O_N(+1) in the same crystal", "shift_eV": {"r²SCAN": -2.56, "HSE06": -2.59, "PBEsol": -2.49}, "agreement_between_methods": "The three methods agree on the sign. They span 0.10 eV, or 4% of their mean size.", "parts_in_r²SCAN_eV": {"initial_state": -2.39, "screening": -0.17}, "alignment_and_images_included_in_r²SCAN_eV": -1.36, "reference_sites_in_r²SCAN": [{"neighbours": "3 B at 1.49 Å", "Bader_charge_e": -1.62}]}, {"line": "B 1s", "atom": "B2", "which": "part of the defect itself, on no site of B's own or sharing one", "neighbours_in_r²SCAN": "4 B at 1.54 to 1.94 Å", "Bader_charge_in_r²SCAN_e": 0.79, "against": "the line of B in the perfect crystal", "shift_eV": {"r²SCAN": -7.49, "HSE06": -7.59, "PBEsol": -6.92}, "agreement_between_methods": "The three methods agree on the sign. They span 0.67 eV, or 9% of their mean size.", "parts_in_r²SCAN_eV": {"initial_state": -6.69, "screening": -0.8}, "alignment_and_images_included_in_r²SCAN_eV": -0.67, "reference_sites_in_r²SCAN": [{"neighbours": "3 N at 1.45 Å", "Bader_charge_e": 2.22}]}, {"line": "N 1s", "atom": "N18", "which": "of the N at and around the defect, the one with the largest initial-state shift, which is on or near a site of its own, 2.8 Å from the nearest part of the defect", "neighbours_in_r²SCAN": "3 B at 1.42 to 1.53 Å", "Bader_charge_in_r²SCAN_e": -2.21, "against": "the line of N in the perfect crystal", "shift_eV": {"r²SCAN": -1.83, "HSE06": -1.86, "PBEsol": -1.73}, "agreement_between_methods": "The three methods agree on the sign. They span 0.13 eV, or 7% of their mean size.", "parts_in_r²SCAN_eV": {"initial_state": -1.65, "screening": -0.18}, "alignment_and_images_included_in_r²SCAN_eV": -0.61, "reference_sites_in_r²SCAN": [{"neighbours": "3 B at 1.45 Å", "Bader_charge_e": -2.22}]}], "structure_in_r²SCAN": {"shape": "One O lies on a 3-fold site of N, with 3 B at 1.44 to 1.59 Å. One B lies 0.86 Å from a 3-fold site of N, with 4 B at 1.54 to 1.94 Å. Those two atoms are 2.69 Å apart.", "largest_force_eV_per_Å": 0.03, "triplet_above_the_closed_shell_at_this_structure_and_k_point_eV": 2.72, "nearest_and_most_shifted_atoms": {"columns": "atom, x, y and z (Å from the defect's middle), Bader charge (e), and initial-state shift (eV; B 1s, N 1s and O 1s) from its own site in the perfect crystal, or for one of the defect's own atoms from its reference", "rows": ["O1 0.635 -1.108 0.415 -1.63 -2.39", "B2 -0.634 1.108 -0.414 +0.79 -6.69", "B3 0.616 -2.546 0.454 +2.25 +0.78", "B4 1.884 -0.308 0.412 +2.25 +0.71", "B5 -0.725 -0.330 0.141 +0.78 -1.42", "B6 0.635 1.859 0.156 +0.96 -2.41", "B7 -1.939 1.851 0.137 +1.01 -2.50", "B8 -0.651 1.095 -2.358 +1.88 -1.51", "N9 1.862 -3.228 0.459 -2.23 -0.04", "N10 -0.640 -3.220 0.461 -2.22 -0.12", "N11 3.102 -1.059 0.447 -2.22 -0.10", "N12 -1.908 -1.086 0.436 -2.24 -0.76", "N13 1.884 1.109 0.426 -2.22 -0.74", "N14 0.626 3.303 0.403 -2.22 -1.18", "N15 -1.925 3.304 0.377 -2.22 -1.24", "N16 -3.190 1.121 0.397 -2.23 -1.20", "N17 0.615 1.824 -2.821 -2.20 -1.65", "N18 -1.918 1.823 -2.817 -2.21 -1.65", "N19 -0.652 -0.369 -2.825 -2.21 -1.63"]}, "references": {"O_N(+1)": "One O lies on a 3-fold site of N, with 3 B at 1.49 Å."}, "primitive_cell_Å": ["2.5040 0.0000 0.0000", "-1.2520 2.1685 0.0000", "0.0000 0.0000 6.6610"], "supercell_matrix": [[-2, 3, -1], [-2, 3, 1], [5, 3, -1]], "nearest_image_Å": 12.8}, "run_times": ["r²SCAN relaxation in VASP, with core levels and a triplet's single point, 2 runs (168 atoms): 350 to 354 s each on 16 vCPUs (AMD EPYC).", "r²SCAN relaxation of the perfect cell in VASP, with core levels (168 atoms): 107 s on 16 vCPUs (AMD EPYC).", "r²SCAN single point in VASP, and its Bader charges in critic2, 3 runs (168 atoms): 160 to 213 s each on 16 vCPUs (AMD EPYC).", "r²SCAN single points without a core hole and with each, in VASP, from a semilocal warm-up, 4 runs (168 atoms): 296 to 498 s each on 16 vCPUs (AMD EPYC, Intel Xeon).", "HSE06 single point without a core hole, in VASP, from a semilocal warm-up, 3 runs (168 atoms): 392 to 569 s each on 16 vCPUs (AMD EPYC, Intel Xeon).", "HSE06 single point with a core hole, in VASP, from a semilocal warm-up, 6 runs (168 atoms): 361 to 570 s each on 16 vCPUs (AMD EPYC, Intel Xeon).", "PBEsol single points without a core hole and with each, in VASP, from a semilocal warm-up, 4 runs (168 atoms): 116 to 220 s each on 16 vCPUs (AMD EPYC, Intel Xeon).", "PBEsol single point without a core hole, in VASP, from a semilocal warm-up (168 atoms): 57 s on 16 vCPUs (AMD EPYC)."]}